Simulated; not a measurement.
{"formula": "Eu2Co(SO4)2(TeO3)2", "space_group": "P-1", "property": "electric field gradients and quadrupole couplings", "method": {"name": "r²SCAN+U (U = 2.3 eV on Co)", "program": "dft", "known_error": "In our tests on 74 crystals, none a known magnet or with a U, 83 quadrupole couplings lay typically 10% from the measured ones, but small ones can be far off, and in four salts with nearly degenerate d orbitals Fe's Mössbauer splittings were mostly 1.6 to 3 times too large."}, "notes": ["The gradients are for atoms at rest. Vzz is the tensor's principal value of largest size. A coupling is the size of eQVzz/h, for the isotope's tabulated quadrupole moment Q (Stone, IAEA, INDC(NDS)-0833, 2021). A site's number counts its element's sites in the structure's order.", "Spin–orbit coupling is left out, which can move the gradients at and beside Eu and Te. In our tests it moved some heavy elements' by next to nothing, and Bi's in Bi₂Se₃ by over half.", "The gradients are those of the magnetic state, whose order, uneven filling of the orbitals or slight distortion can give a site a gradient or an asymmetry that the structure's symmetry forbids. Where it makes a site's atoms differ, the largest is given. An NQR line leaves out the hyperfine field of that order, which would split it.", "The remaining notes are on the crystal's structure and ground state.", "r²SCAN can make the volume of a compound of divalent Eu 5% too small. It also binds trivalent Eu too weakly, by about 0.6 eV for each Eu atom beyond its usual error, in our test against measurement.", "r²SCAN+U can choose the wrong magnetic order, or give one to a crystal that really has none."], "caution": "The crystal's structure or ground state is in some doubt; see the notes after the results.", "structure": {"cell": {"a": 5.275, "b": 7.947, "c": 8.207, "alpha": 63.31, "beta": 73.28, "gamma": 85.29}, "sites": [["Eu", "2i", 0.0793, 0.252, 0.5137], ["Co", "1a", 0, 0, 0], ["Te", "2i", 0.4872, 0.7291, 0.1559], ["S", "2i", 0.2385, 0.7524, 0.755], ["O", "2i", 0.1105, 0.5913, 0.7593], ["O", "2i", 0.1215, 0.7723, 0.9308], ["O", "2i", 0.1887, 0.9217, 0.5884], ["O", "2i", 0.251, 0.9242, 0.1588], ["O", "2i", 0.2633, 0.5635, 0.3922], ["O", "2i", 0.2746, 0.183, 0.7624], ["O", "2i", 0.4753, 0.2718, 0.2702]], "relaxed_in": "r²SCAN+U (U = 2.3 eV on Co)", "starting_structure": "a calculated one from the Materials Project"}, "values": {"sites": {"Eu": {"Vzz_1e21_V_per_m2": null}, "Co": {"Vzz_1e21_V_per_m2": -10.7, "asymmetry": 0.77, "Vzz_axis": "at 53° to its shortest bond (to O)", "isotope": "59Co", "quadrupole_coupling_size_MHz": 109, "highest_NQR_line_MHz": 21.8}, "Te": {"Vzz_1e21_V_per_m2": -48.2, "asymmetry": 0.15}, "S": {"Vzz_1e21_V_per_m2": 1.59, "asymmetry": 0.48, "isotope": "33S", "quadrupole_coupling_size_MHz": 2.67, "highest_NQR_line_MHz": 1.39}, "O1": {"Vzz_1e21_V_per_m2": 12.6, "asymmetry": 0.17, "isotope": "17O", "quadrupole_coupling_size_MHz": 7.83, "highest_NQR_line_MHz": 2.33}, "O2": {"Vzz_1e21_V_per_m2": 13.6, "asymmetry": 0.14, "isotope": "17O", "quadrupole_coupling_size_MHz": 8.44, "highest_NQR_line_MHz": 2.52}, "O3": {"Vzz_1e21_V_per_m2": 13.0, "asymmetry": 0.15, "isotope": "17O", "quadrupole_coupling_size_MHz": 8.04, "highest_NQR_line_MHz": 2.4}, "O4": {"Vzz_1e21_V_per_m2": 9.59, "asymmetry": 0.33, "isotope": "17O", "quadrupole_coupling_size_MHz": 5.93, "highest_NQR_line_MHz": 1.74}, "O5": {"Vzz_1e21_V_per_m2": 10.2, "asymmetry": 0.03, "isotope": "17O", "quadrupole_coupling_size_MHz": 6.33, "highest_NQR_line_MHz": 1.9}, "O6": {"Vzz_1e21_V_per_m2": 9.74, "asymmetry": 0.68, "isotope": "17O", "quadrupole_coupling_size_MHz": 6.03, "highest_NQR_line_MHz": 1.68}, "O7": {"Vzz_1e21_V_per_m2": 13.4, "asymmetry": 0.09, "isotope": "17O", "quadrupole_coupling_size_MHz": 8.27, "highest_NQR_line_MHz": 2.48}}}, "ground_state": {"method": "r²SCAN+U", "program": "dft", "energy_above_hull_meV_per_atom": 0, "magnetic_order": "ferromagnetic", "kind_of_order_is_decided_in_this_method": false}, "notes_on_the_results": {"notes": ["In 10²¹ V/m², Vzz comes out as +5.52 (asymmetry 0.67) at Eu. That isn't given as a value, since the f shell isn't half full, and this calculation can't be relied on for which of its orbitals are filled.", "By Löwdin's projections, Co's d orbitals hold 7.18 electrons, and dxy + dx²−y² − (dxz + dyz)/2 − dz² is −0.47, with z along the axis of Vzz. These counts move charge from anions to cations, so they compare only between sites with like neighbours, and to about 0.03 electron. A positive imbalance makes Vzz more positive, but uneven p orbitals, which aren't counted, often outweigh it.", "At Te, S, O1, O2, O3, O4, O5, O6 and O7, a coarser mesh of k-points may change the gradient by up to a quarter, or by 0.04 × 10²¹ V/m² where it is small.", "The remaining notes are on the crystal's structure and ground state.", "Its Eu has a moment of about 6 μB, which marks it as trivalent, or nearly so. The real trivalent ion has no moment in its ground state, since its orbital moment, which is left out here, cancels its spin. r²SCAN+U also puts its one empty majority-spin 4f level at or just above the Fermi level, which closes any real gap or makes it far too narrow.", "The magnetic order is undecided, since the lowest states are too close to rank with confidence.", "The electrons with a U may settle in several states, and this is the lowest that a search found in this cell.", "The ground state's Fermi level lies about 0.2 eV below a gap of about 2.9 eV, with 2 holes between them for every 21 atoms. r²SCAN puts europium's filled 4f states too high, which often closes a gap, and then makes its magnetic order unreliable. In that functional the crystal's electrons nearly fill whole bands, so the real one may well be a semiconductor."]}, "run_times": {"this_property": ["r²SCAN+U single point with electric field gradients, 2 runs (21 atoms, spin-polarised): 4.7 min (360 k-points) and 9.4 min (672 k-points) on 16 vCPUs (AMD EPYC).", "r²SCAN+U single point (21 atoms, 360 k-points, spin-polarised): 3.8 min on 16 vCPUs (AMD EPYC).", "Together these used 4.8 vCPU-hours."]}}